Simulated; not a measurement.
{"material": "amorphous Zr₅₅Si₃₆Ta₉ oxide", "nominal_atomic_percent": {"O": 67.16, "Si": 11.82, "Ta": 2.96, "Zr": 18.06}, "how_its_cells_were_made": "The learned potential PET-MAD-S 1.6 cooled 6 melts of about 99 atoms (starting temperature 3700 to 4200 K) at 81 to 92 K/ps, with its pressure corrected to DFT's, to 45% of their starting temperature, and then to 300 K in a few ps. VASP, in r²SCAN+rVV10 without spin, then relaxed each glass's atoms and volume at 0 K. Springs kept the hot anions from pairing. So fast a quench leaves more disorder than a real glass has, and the composition may really crystallise or unmix.", "cell": "Number 1 of 6. One cell's values scatter about the glass's.", "atoms_in_the_cell": {"O": 65, "Si": 12, "Ta": 2, "Zr": 18}, "structure": {"method": "A learned potential's quench, last relaxed in r²SCAN+rVV10 by our DFT code.", "cubic_cell_side_angstrom": 10.975, "positions_angstrom": {"O": [[0.56, 1.87, 8.65], [3.67, 1.88, 2.31], [2.54, 10.55, 9.29], [10.65, 7.9, 3.3], [10.06, 8.64, 0.91], [10.77, 6.18, 0.59], [5.67, 6.6, 1.37], [8.52, 2.52, 0.48], [1.08, 3.82, 3.67], [8.29, 7.01, 2.02], [6.51, 6.08, 3.82], [1.89, 6.6, 8.17], [3.12, 1.96, 8.11], [1.32, 1.21, 2.14], [7.41, 6.12, 9.93], [6.58, 5.59, 6.68], [5.54, 10.48, 0.8], [1.14, 0.08, 6.89], [10.53, 0.18, 10.5], [1.35, 4.2, 7.1], [3.14, 2.04, 10.96], [10.47, 10.71, 2.61], [6.91, 9.17, 2.53], [7.4, 4.67, 1.66], [1.97, 7.47, 10.7], [8.34, 4.13, 7.84], [9.53, 10.57, 7.84], [4.48, 10.59, 7.58], [7.22, 8.57, 10.9], [9.37, 6.98, 6.54], [2.53, 8.92, 6.07], [10.52, 4.15, 9.6], [4.89, 1.08, 9.68], [10.83, 2.43, 5.43], [1.49, 10.61, 4.34], [9.61, 2.58, 3.1], [4.52, 5.28, 9.77], [5.71, 3.69, 5.09], [5.85, 1.02, 4.32], [0.59, 8.99, 8.77], [3.64, 4.48, 3.77], [1.3, 6.33, 5.62], [3.66, 5.38, 6.62], [6.54, 2.25, 2.16], [0.65, 2.46, 0.33], [8.32, 8.64, 4.66], [7.55, 8.14, 7.99], [4.47, 9.7, 4.34], [5.57, 3.12, 8.01], [9.88, 6.74, 9.2], [1.77, 6.22, 2.67], [8.24, 0.07, 3.86], [2.35, 3.94, 1.54], [2.03, 4.03, 9.68], [7.87, 2.38, 5.84], [7.02, 10.08, 6.38], [9.85, 4.85, 4.51], [8.28, 10.73, 1.15], [4.61, 8.22, 9.23], [2.93, 2.02, 5.37], [5.86, 3.13, 10.95], [5.02, 7.98, 6.22], [1.78, 9.49, 1.95], [3.71, 7.14, 4.3], [10.84, 9.01, 5.78]], "Si": [[2.23, 4.72, 2.96], [6.93, 6.12, 2.29], [3.83, 8.48, 5.14], [7.17, 3.24, 0.98], [1.12, 10.69, 2.78], [1.22, 9.88, 5.76], [0.7, 3.06, 9.77], [10.57, 3.42, 4.18], [2.19, 2.34, 1.29], [3.73, 0.55, 8.66], [2.09, 5.61, 6.84], [6.96, 9.77, 0.99]], "Ta": [[6.83, 3.66, 6.81], [0.13, 10.8, 8.75]], "Zr": [[0.64, 5.81, 9.76], [2.49, 8.43, 9.1], [4.98, 5.76, 5.1], [6.45, 10.03, 4.41], [8.85, 9.05, 6.59], [4.13, 3.36, 9.45], [0.91, 7.67, 1.6], [9.06, 9.18, 2.8], [4.33, 2.44, 4.18], [5.77, 9.08, 7.68], [8.26, 6.09, 8.01], [7.75, 1.92, 3.96], [5.59, 6.77, 10.41], [1.44, 2.26, 6.64], [4.98, 1.38, 0.77], [9.91, 1.2, 1.11], [9.0, 7.21, 0.07], [10.51, 6.71, 4.92]]}}, "density": {"method": "The volume that VASP's r²SCAN+rVV10 gave after the learned potential's quench.", "known_error": "It was 4% from the measured density (root mean square) in 45 oxide glasses and dense films.", "g_per_cm3": 4.25}, "thermal_conductivity": {"method": "Calculated by the harmonic theory of Allen and Feldman, in r²SCAN+rVV10 without spin, by our plane-wave PAW DFT code. That relaxed the cell's atoms again at its volume, to 0.003 eV/Å, and found its force constants by perturbation theory, at 500 eV and Γ. They were interpolated to 4×4×4 wavevectors, with the long-ranged forces of the Born charges. A mode's diffusivity sums its couplings to the others by the heat flux, and we gave that sum's delta function a Gaussian's standard deviation of 1.3 meV, which is four spacings of the lower half of the modes. The modes have Bose–Einstein statistics, and the structure is frozen at every temperature. Anharmonicity, the long free paths of sound waves, any electrons' heat and a film's interfaces are left out.", "known_error": "It usually reads low, and it failed its check on films. For about 55 bulk oxide glasses at room temperature, it gave a median 0.8 of the measured value, and 0.65 to 1.1 for eight in ten. About a quarter of those were measured as diffusivities, which we multiplied by our own heat capacities. For 19 oxide and nitride films the median was 0.8 too, but that range was 0.5 to 1.6, and it predicted the changes between one laboratory's films no better than assuming none. In–Zn and In–Ga–Zn oxides read 0.45 to 0.75, and no oxide of Hf or Zr could be checked. Other temperatures are nearly unchecked, and the cold values can be much lower still, as Si₃N₄'s was at 100 K.", "at_300_k_w_per_m_k": 0.713, "along_x_y_and_z_at_300_k_w_per_m_k": [0.675, 0.727, 0.738], "by_temperature_w_per_m_k": {"100 K": 0.357, "150 K": 0.489, "200 K": 0.586, "250 K": 0.659, "300 K": 0.713, "400 K": 0.786, "500 K": 0.831, "600 K": 0.858}}, "dielectric_response": {"method": "Perturbation theory in r²SCAN+rVV10 by our DFT code, on a shifted 2×2×2 mesh, with the ions' part from the harmonic modes at Γ. One soft mode can dominate that part in a cell.", "known_error": "These weren't themselves checked against measurements. In 356 oxide cells both constants were a median 2% above those of a method in VASP, whose static constant erred by about 25% against measured oxides. That one was 1.6 to 1.8 times too high for five of nine films with much La or Zr, and only 0.4 to 0.6 of the four highest measured constants, those of Nb₂O₅, SrTa₂O₆, LaLuO₃ and a bismuth borate.", "electronic_dielectric_constant": 3.49, "static_dielectric_constant": 11.7, "mean_born_charges_e": {"O": -2.18, "Si": 3.6, "Ta": 5.31, "Zr": 4.87}}, "run_times": ["r²SCAN+rVV10 relaxation, perturbation theory with a field and Allen–Feldman sums in our DFT code (97 atoms): 777 s on 16 vCPUs (AMD EPYC)."]}